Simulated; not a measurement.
{"formula": "YZr2Fe", "space_group": "Immm", "property": "electric field gradients and quadrupole couplings", "method": {"name": "r²SCAN", "program": "dft", "known_error": "In our tests on 74 crystals, none a known magnet or with a U, 83 quadrupole couplings lay typically 10% from the measured ones, but small ones can be far off, and in four salts with nearly degenerate d orbitals Fe's Mössbauer splittings were mostly 1.6 to 3 times too large."}, "notes": ["The gradients are for atoms at rest. Vzz is the tensor's principal value of largest size. A coupling is the size of eQVzz/h, for the isotope's tabulated quadrupole moment Q (Stone, IAEA, INDC(NDS)-0833, 2021).", "The gradients are those of the magnetic state, whose order, uneven filling of the orbitals or slight distortion can give a site a gradient or an asymmetry that the structure's symmetry forbids. Where it makes a site's atoms differ, the largest is given. An NQR line leaves out the hyperfine field of that order, which would split it.", "The remaining notes are on the crystal's structure and ground state.", "r²SCAN puts the magnetic metals Cr, Fe and Co too low in energy beside many of their compounds, so one that has been made can seem unstable, most of all where that element is among its competing phases.", "r²SCAN can give a metal moments that are too large, or that the real one lacks, and can choose the wrong order."], "caution": "Some of these results are doubtful; see the notes after them.", "values": {"sites": {"Y": {"Vzz_1e21_V_per_m2": 6.12, "asymmetry": 0.91}, "Zr": {"Vzz_1e21_V_per_m2": 7.11, "asymmetry": 0.65, "Vzz_axis": "along b", "isotope": "91Zr", "quadrupole_coupling_size_MHz": 30.3, "highest_NQR_line_MHz": 8.49}, "Fe": {"Vzz_1e21_V_per_m2": 0.91, "asymmetry": 0.86}}}, "structure": {"cell": {"a": 3.348, "b": 5.099, "c": 10.22}, "sites": [["Y", "2a", 0, 0, 0], ["Zr", "4j", 0.5, 0, 0.2973], ["Fe", "2c", 0.5, 0.5, 0]], "relaxed_in": "r²SCAN", "starting_structure": "a calculated one from the Alexandria database"}, "ground_state": {"method": "r²SCAN", "program": "dft", "energy_above_hull_meV_per_atom": 165, "magnetic_order": "antiferromagnetic"}, "notes_on_the_results": {"notes": ["At Y and Fe, a coarser mesh of k-points may change the gradient by up to a quarter, or by 0.04 × 10²¹ V/m² where it is small.", "Where the asymmetry is near 1, Vzz's sign and axis say little."]}, "run_times": {"this_property": ["r²SCAN single point with electric field gradients, 2 runs (8 atoms, spin-polarised): 36 s (1,100 k-points) and 2.6 min (2,112 k-points) on 16 vCPUs."]}}